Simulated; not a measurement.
{"formula": "Zn2P2O7", "space_group": "C2/m", "property": "point defect", "of": {"defect": "O vacancy", "site": ["O", "8j", 0.2224, 0.153, 0.222]}, "method": {"name": "DD-RSH-CAM supercell at one k-point, with the atoms held where r²SCAN left them after a search in PBEsol, and corrected for its size", "program": "VASP 6.6.1, with our DFT code for the band gap and the permittivities, and pydefect 0.10.1 for the correction", "known_error": "Seven anion vacancies' levels were 0.2 eV from measured ones on average."}, "notes": ["Only the nearest neighbours are listed, so longer bonds may be left out.", "In our tests on nine oxides of Zn, Cd or main-group metals, DD-RSH-CAM's gap was always wider than the measured one, by 0.7 eV on average. So this gap may be too wide, and levels may lie nearer one edge or both than is given.", "The remaining notes are on the crystal's structure and ground state.", "A real form can lie above another if it is made at high pressure or temperature. DFT can also misrank two forms, as r²SCAN puts rutile above anatase, and hcp Co above bcc.", "The gap in r²SCAN is typically 20 to 30% too narrow, by our tests."], "caution": "Some of these results are doubtful; see the notes after them.", "structure": {"cell": {"a": 6.563, "b": 8.263, "c": 4.513, "beta": 104.86}, "sites": [["Zn", "4g", 0, 0.3094, 0], ["P", "4i", 0.2157, 0, 0.4071], ["O", "2c", 0, 0, 0.5], ["O", "4i", 0.382, 0, 0.7136], ["O", "8j", 0.2224, 0.153, 0.222]], "relaxed_in": "r²SCAN", "starting_structure": "a calculated one from the Materials Project"}, "values": {"host_band_gap_eV": 8.25, "stable_charges": [2, 0], "further_charges_may_be_stable": true, "transition_levels": [{"charges": "+2/0", "above_valence_band_eV": 4.81, "below_conduction_band_eV": 3.44}]}, "ground_state": {"method": "r²SCAN", "program": "our DFT code", "energy_above_hull_meV_per_atom": 10, "magnetic_order": "none"}, "notes_on_the_results": {"notes": ["Charges from +2 to 0 were calculated, in a supercell of 88 atoms whose images lie 9.7 Å apart. There, at one k-point, VASP relaxed eight defect structures with PBEsol, and then, with r²SCAN, the best at each charge that the defect held. A relaxation stops, often at its first step in the second functional, once it is predicted to gain under 4 meV more in the first or 8 meV in the second, and that gain is counted. One that runs out of steps may have up to 50 meV left. The size correction (after Kumagai and Oba) uses a static permittivity of 8 to 27 by axis. Of three sites it is on the one that is lowest at a charge of +2, by 0.33 and 2.21 eV in PBEsol. Its other charges were started only there, and on another site its levels may differ.", "VASP then ran DD-RSH-CAM on three of the defect's structures and on the perfect cell, with the atoms held. Those are the states that were stable in r²SCAN or might become so, and the hybrid hasn't tested any other charge. The valence-band top is the perfect cell's highest level, moved by r²SCAN's step from its k-point to the true top, and the gap of 8.2 eV is DD-RSH-CAM's by our DFT code. DD-RSH-CAM's share of exact exchange falls from 100% at short range to 33% at long range, which is the inverse of the crystal's electronic permittivity, and is half way between at 0.3 Å.", "As the Fermi level rises through the gap, the defect's charge seems to go from +2 to 0. (+2/0) lies 4.81 eV above the valence-band top and 3.44 eV below the conduction-band bottom. It takes more than one electron at once (negative U), and there the charge +1 lies 0.79 eV higher. No negative state was found to be stable in the gap.", "Counting from the valence-band top, the study from r²SCAN's energies, in HSE06's gap of 5.9 eV, has (+2/0) at 2.97 eV. That puts (+2/0) 2.96 eV below HSE06's conduction-band bottom.", "At a charge of +2, one P atom nearby moves 1.2 Å away from the site, and then has 4 O at 1.49 to 1.65 Å. At a charge of 0, its nearest P (at first 1.52 Å away) moves about 0.15 Å inwards.", "At a charge of +2, DD-RSH-CAM leaves a force of 1.1 eV/Å, net of any in the perfect cell, on an atom, so that state might gain up to some tenths of an eV by relaxing.", "At a charge of 0 at least one starting structure didn't settle, or rearranged the whole cell, and is left out. No run was made at a negative charge, since the search stops where PBEsol shows no level of the defect's own for more electrons, so such a state isn't ruled out.", "The study in r²SCAN has these doubts, which the hybrid hasn't tested. A separate search, for the crystal's neutral vacancies, which our DFT code relaxed from a learned potential's guesses, found this defect lower, with a formation energy at the valence-band top of 0.73 eV at a charge of 0, though perhaps on another site. So a stable charge or a level may be missing or wrong here.", "The remaining notes are on the crystal's structure and ground state.", "The crystal lies 10 meV per atom above another structure of this formula, one from the Materials Project in space group Pbcm."]}, "run_times": {"this_property": ["Our DFT code, r²SCAN DFPT permittivity and Born charges with their ground state (11 atoms, 80 k-points): 1.9 min on 4 vCPUs (Intel Xeon 6975P-C).", "Our DFT code, RPA@r²SCAN dielectric matrix at one q-point with its ground state (11 atoms, 5 k-points, 1,062 empty bands, 150 eV screening cutoff): 12 s on 16 vCPUs (AMD EPYC).", "Our DFT code, DD-RSH-CAM single point (11 atoms, 48 k-points): 15 s on 16 vCPUs (AMD EPYC).", "Our DFT code, DD-RSH-CAM's screened stand-in single point with band energies (11 atoms, 48 k-points, bands at 1 k-point): 22 s on 16 vCPUs (AMD EPYC).", "Our DFT code, r²SCAN single point (11 atoms, 80 k-points): 6 s on 4 vCPUs (Intel Xeon).", "Our DFT code, HSE06 single point with band energies (11 atoms, 48 k-points, bands at 1 k-point): 12 s on 16 vCPUs (Intel Xeon).", "Our DFT code, r²SCAN single point with band energies (11 atoms, 192 k-points, bands at 4 k-points): 8 s on 4 vCPUs (Intel Xeon).", "Our DFT code, r²SCAN DFPT Γ-point phonons, permittivity and Born charges with their ground state (11 atoms, 80 k-points): 1.7 min on 16 vCPUs (Intel Xeon).", "pydefect, finite-size charge corrections, 10 runs: 2 to 4 s each on 4 vCPUs, summing to 27 s.", "Its runs, timed or not, include those on the perfect crystal, and the semilocal search for the defect's structures."]}}